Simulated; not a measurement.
{"formula": "La2Ir4Sn3Ge", "space_group": "P-4m2", "property": "Mössbauer parameters", "of": {"nucleus": "119Sn"}, "method": {"name": "r²SCAN", "program": "dft", "known_error": "In our tests its isomer shifts missed 27 measured ones by 0.12 mm/s on average, and its splittings were typically a quarter off, and too large for tin(II)."}, "notes": ["The parameters are for atoms at rest. Velocities are for the γ ray of 23.87 keV. The splitting has the sign of eQVzz, for the excited level's tabulated quadrupole moment Q of −132 mb (Stone, IAEA, INDC(NDS)-0833, 2021). A site's number counts its element's sites in the structure's order.", "The isomer shift is against CaSnO₃ or SnO₂, from the density at the nucleus by a straight line that is fitted to the measured shifts of 27 sites. How well it ranks similar crystals hasn't been tested.", "Spin–orbit coupling is left out, which can move the gradients at and beside Ir and Sn. In our tests it moved some heavy elements' by next to nothing, and Bi's in Bi₂Se₃ by over half."], "values": {"sites": {"Sn1": {"isomer_shift_mm_per_s": 1.58, "quadrupole_splitting_mm_per_s": 0.65, "Vzz_1e21_V_per_m2": -7.82, "asymmetry": 0, "Vzz_axis": "along c"}, "Sn2": {"isomer_shift_mm_per_s": 1.5, "quadrupole_splitting_mm_per_s": 0.6, "Vzz_1e21_V_per_m2": -7.21, "asymmetry": 0.05, "Vzz_axis": "along c (towards a neighbouring Ir)"}}, "mean_isomer_shift_mm_per_s": 1.53}, "structure": {"cell": {"a": 4.461, "c": 10.665}, "sites": [["La", "2g", 0, 0.5, 0.2575], ["Ir", "1a", 0, 0, 0], ["Ir", "1b", 0.5, 0.5, 0], ["Ir", "2g", 0, 0.5, 0.623], ["Sn", "1c", 0.5, 0.5, 0.5], ["Sn", "2g", 0, 0.5, 0.8672], ["Ge", "1d", 0, 0, 0.5]], "relaxed_in": "r²SCAN", "starting_structure": "a calculated one from the Alexandria database"}, "ground_state": {"method": "r²SCAN", "program": "dft", "energy_above_hull_meV_per_atom": 50, "magnetic_order": "none"}, "notes_on_the_results": {"notes": ["By Löwdin's projections, Sn1's valence shell holds 1.31 s and 2.69 p electrons, of which the p orbital along the axis of Vzz holds 0.98 electrons, and the two across it 0.85 each on average; Sn2's valence shell holds 1.35 s and 2.85 p electrons, of which the p orbital along the axis of Vzz holds 0.98 electrons, and the two across it 0.94 each on average. These counts move charge from anions to cations, so they compare only between sites with like neighbours, and to about 0.03 electron. In our tests an imbalance of under 0.2 electron followed the gradient poorly. In a few test crystals an s electron was worth about +3.6 mm/s of shift, and a p electron −0.4."]}, "run_times": {"this_property": ["r²SCAN single point with electric field gradients (10 atoms, 1,960 k-points): 21 s on 16 vCPUs (AMD EPYC).", "r²SCAN single point with electric field gradients (10 atoms, 864 k-points): 56 s on 4 vCPUs (AMD EPYC).", "r²SCAN single point (10 atoms, 432 k-points): 43 s on 4 vCPUs (AMD EPYC).", "Together these used 12 vCPU-minutes."]}}